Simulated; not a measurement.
{"formula": "Sc5Ru4Zn", "space_group": "P4/mmm", "property": "Mössbauer parameters", "of": {"nucleus": "99Ru"}, "method": {"name": "r²SCAN", "program": "dft", "known_error": "In our tests its isomer shifts missed 11 measured ones by 0.06 mm/s on average, of a range of 1.9."}, "notes": ["The parameters are for atoms at rest. Velocities are for the γ ray of 89.4 keV. The coupling is eQVzz, for the excited level's tabulated quadrupole moment Q of +231 mb (Stone, IAEA, INDC(NDS)-0833, 2021). A site's number counts its element's sites in the structure's order.", "The isomer shift is against Ru metal, from the density at the nucleus by a straight line that is fitted to the measured shifts of 11 sites. Four of those are complex ions, which we calculated in salts of our own choice. We haven't compared this nucleus's calculated couplings with measured ones."], "caution": "Some of these results are doubtful; see the notes after them.", "structure": {"cell": {"a": 3.224, "c": 16.14}, "sites": [["Sc", "1a", 0, 0, 0], ["Sc", "2g", 0, 0, 0.1952], ["Sc", "2g", 0, 0, 0.3878], ["Ru", "2h", 0.5, 0.5, 0.0992], ["Ru", "2h", 0.5, 0.5, 0.2986], ["Zn", "1d", 0.5, 0.5, 0.5]], "relaxed_in": "r²SCAN", "starting_structure": "a calculated one from the Open Quantum Materials Database"}, "values": {"sites": {"Ru1": {"isomer_shift_mm_per_s": -0.13, "quadrupole_coupling_mm_per_s": -0.02}, "Ru2": {"isomer_shift_mm_per_s": -0.06, "quadrupole_coupling_mm_per_s": 0.21, "Vzz_1e21_V_per_m2": 2.77, "asymmetry": 0, "Vzz_axis": "along c"}}, "mean_isomer_shift_mm_per_s": -0.1}, "ground_state": {"method": "r²SCAN", "program": "dft", "energy_above_hull_meV_per_atom": 18, "magnetic_order": "none"}, "notes_on_the_results": {"notes": ["At Ru1, a coarser mesh of k-points changes the quadrupole coupling by 0.01 mm/s.", "So its gradient, in 10²¹ V/m², isn't given as a value: Vzz = −0.21 along c and η = 0.", "By Löwdin's projections, Ru1's d orbitals hold 7.63 electrons, and dxy + dx²−y² − (dxz + dyz)/2 − dz² is 0.00, with z along the axis of Vzz; Ru2's d orbitals hold 7.61 electrons, and dxy + dx²−y² − (dxz + dyz)/2 − dz² is −0.02, with z along the axis of Vzz. These counts move charge from anions to cations, so they compare only between sites with like neighbours, and to about 0.03 electron. A positive imbalance makes Vzz more positive, but uneven p orbitals, which aren't counted, often outweigh it."]}, "run_times": {"this_property": ["r²SCAN single point with electric field gradients, 2 runs (10 atoms): 12 s (1,176 k-points) and 17 s (2,352 k-points) on 16 vCPUs (AMD EPYC).", "r²SCAN single point (10 atoms, 512 k-points): 21 s on 4 vCPUs (AMD EPYC).", "Together these used 9.1 vCPU-minutes."]}}